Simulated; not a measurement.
{"property": "core-level binding energies and their shifts (XPS)", "surface": "bare Ge(100), with buckled dimers (p(2×2))", "species": "Si(OEt)4 (tetraethoxysilane), adsorbed whole. 1 of its O is bonded to 1 Ge of the surface.", "structure_from": "r²SCAN+rVV10 in our DFT code relaxed it, after a search with a learned potential. It's the lowest structure found in which the adsorbate stays whole, and its reactions, which may lead lower, weren't searched for. In that functional it lies at -1.32 eV from the clean slab and the free adsorbate.", "series": ["Core levels after adsorption of the compounds SiX4 on bare Ge(100), with buckled dimers (p(2×2)), changing the ligands", "Core levels after adsorption of Si(OEt)4 on the bare (100) faces of group IV, changing the crystal", "Core levels after adsorption of Si(OEt)4 on Ge(100), changing how the surface is ended"], "slab": "The slab was cut from the bulk crystal, with 7 atomic layers and an H-capped back. The lowest 2 layers and their H are held. Here its cell has 56 Ge, 36 H, Si, 8 C and 4 O in all, on 1.28 nm², which makes 0.78 of the added species per nm². The p(2×2) buckling stands in for the real face's closely related c(4×2).", "definition": "A binding energy is the energy that takes one electron out of that atom's core shell, with the other electrons relaxed and the nuclei held, as in the main line of an X-ray photoelectron spectrum (XPS). It counts from the clean face's vacuum level, with the substrate's own lines held where they are on the clean face, as spectra are aligned in practice. A measured spectrum counts from the sample's Fermi level, and so lies several eV lower, so it's the distances between the lines here, the substrate's included, that compare with one. A shift is this line less the other, so that a positive one is a higher binding energy. Its initial-state part is the change in the depth of the shell's Kohn–Sham level without a hole, and its final-state part is the rest, which is negative where the hole is better screened. Satellites, multiplets and vibrations are left out.", "method": "Plane-wave PAW DFT in VASP 6.6.1, in r²SCAN, HSE06 and PBEsol, all on that one structure, with a cutoff of 450 eV, real-space projectors, Gaussian smearing of 0.05 eV, a shifted 2×2 mesh, and the Coulomb kernel cut off across the vacuum. The PAW files are Ge_d, H, Si_GW, C and O. Each energy is the difference of two self-consistent total energies, with and without the hole (ΔSCF). The hole is spherical and has no spin, and the rest of the core is frozen. The runs have no spin. The electron leaves the slab. Our own classical correction turns the thin slab, with a hole in every cell, into a thick solid with one hole. It treats the hole as a charge in a layered dielectric (after Komsa and Pasquarello, Phys. Rev. Lett. 110, 095505, 2013), whose permittivity is the slab's own answer to a field in r²SCAN. With a hole the bands' fillings are held, with few or no empty bands, so VASP's warnings of too few bands and of their order are expected. The energy is minimised until a step gains under 3 meV, or for at most 16 steps (twice, if those still gain over 30), in PBEsol from the ground state's orbitals, and then in each other functional from the last one's. That aims at the state which grows out of the ground state, though where the hole pulls an empty level down, electrons can drift into it. Ge's 3d shell is in the valence, so a hole in its 3p shell stands in for one in 3d. HSE06 took one point of that mesh, plus r²SCAN's change from there to the whole mesh. Charges are Bader's, from critic2, and count the hole's own. They're only a rough guide to a shift, since a hole makes its atom's basin swell, and the border between two atoms of one element moves easily. So a species' gain of Bader electrons overstates what the hole draws from the slab, most of all where its atom is bonded to the surface. A bond here is a distance within about 0.4 Å of the sum of two covalent radii.", "scale": "The calculation gives only differences, so each functional is made to match one measured line of each element, which no shift depends on: Si 2p3/2 at 107.1 eV in SiH4 gas (our estimate from the 107.3 eV that Ozaki et al., 2016 give for Si 2p, which we take for the doublet's centre); O 1s at 539.9 eV in H2O gas (as given by Ozaki et al., 2016); C 1s at 290.84 eV in CH4 gas (as given by Wang and Chong, 2025); Ge 3d5/2 at 36.85 eV in GeH4 gas (our estimate from the unresolved doublet's 36.9 eV in Perry and Jolly, 1973, on a later calibration).", "known_errors": "Our lab check was on bare and ended faces of Si, Ge, diamond and SiC, small organic molecules on Si and Ge, and bare III–V faces. r²SCAN missed 31 measured shifts between two lines of one element in one sample by 0.12 eV on average, or 25% of their mean size (HSE06 by 0.12 eV and PBEsol by 0.14 eV), and by 0.6 at most, and had the right sign in 24 of the 25 of 0.2 eV or more. It missed 6 distances between lines of unlike elements by 0.17 eV on average, or 0.06% (HSE06 by 0.16 eV and PBEsol by 0.24 eV), and by 0.3 at most. In a change of those from one species or surface to another it missed by 0.23 eV, or 25% of the changes' mean size. That met our own marks. It had no case like this one, with such a species on this sort of substrate, so these values' errors may be larger. On the molecules by which we chose the PAW files, r²SCAN's shifts differed on average from those of all-electron PySCF, whose whole core relaxes, by 0.18 eV for Si (7%; 6 molecules; 0.11 eV in the final-state part alone), 0.03 eV for O (2%; 8 molecules; 0.05 eV in the final-state part alone), 0.05 eV for C (1%; 10 molecules; 0.03 eV in the final-state part alone) and 0.04 eV for Ge (1%; 5 molecules; 0.10 eV in the final-state part alone). In tests on a few insulators and semiconductors, a line moved by 0.03 eV on average and 0.16 at most with the holes twice as far apart, at the same coverage (21 holes, in PBEsol); by 0.03 eV on average and 0.10 at most with a thicker slab (9 holes, in PBEsol); by 0.01 eV on average and 0.08 at most with a finer k-mesh (15 holes, in PBEsol); by 0.03 eV on average and 0.13 at most with a cutoff of 600 eV and exact projectors (9 holes, in r²SCAN). No shift of a surface species from a free molecule was checked against measurements, and such a one also has the error of the face's vacuum level. The lines are for this coverage, and include the field of the species in the other cells. In three PBEsol tests outside metals, a quarter of the coverage moved a line by 0.14 to 0.37 eV, or 14 to 27% of the species' change to the vacuum level. A line also depends on its structure: bonds 0.02 Å shorter moved one molecule's Hf 4f by 0.22 eV.", "substrate": {"about": "Its own lines are of a hole on one atom near the clean slab's middle, which is only 4 Å under its outermost atoms, moved by their initial-state shifts to the mean of that element's atoms there.", "binding_energy_eV": {"Ge 3d5/2": {"r²SCAN": 33.8, "HSE06": 33.82, "PBEsol": 33.82}}, "standard_deviation_of_those_atoms'_levels_in_r²SCAN_eV": {"Ge": 0.07}, "electronic_permittivity_in_the_slab's_middle_in_r²SCAN": 17.6, "change_of_the_vacuum_level_from_the_clean_face's_in_r²SCAN_eV": -0.81}, "lines": [{"line": "Si 2p3/2", "atom": "Si1", "which_is": "Si in Si(OEt)4, bonded to 4 O", "atoms_like_it_with_itself": 1, "bond_lengths_ang": {"O": [1.61, 1.61, 1.61, 1.68]}, "height_over_the_clean_face's_outermost_heavy_atom_ang": 2.6, "binding_energy_eV": {"r²SCAN": 107.83, "HSE06": 107.85, "PBEsol": 107.59}, "shifts": [{"from": "free Si(OEt)4's Si bonded to 4 O", "eV": {"r²SCAN": 0.33, "HSE06": 0.3, "PBEsol": 0.23}, "initial-state_part_in_r²SCAN_eV": 1.68, "final-state_part_in_r²SCAN_eV": -1.35}], "in_r²SCAN": {"bader_charge_without_and_with_the_hole_e": [3.19, 3.4], "species'_gain_of_bader_electrons_with_the_hole": 0.15, "correction_for_the_hole's_images_already_included_eV": 2.91}}, {"line": "O 1s", "atom": "O2", "which_is": "O in Si(OEt)4, bonded to C and Si, and to Ge of the surface", "atoms_like_it_with_itself": 1, "bond_lengths_ang": {"C": [1.47], "Si": [1.68], "surface Ge": [2.11]}, "height_over_the_clean_face's_outermost_heavy_atom_ang": 1.2, "binding_energy_eV": {"r²SCAN": 537.93, "HSE06": 537.9, "PBEsol": 537.92}, "shifts": [{"from": "free Si(OEt)4's O bonded to C and Si", "eV": {"r²SCAN": 0.37, "HSE06": 0.36, "PBEsol": 0.26}, "initial-state_part_in_r²SCAN_eV": 2.59, "final-state_part_in_r²SCAN_eV": -2.22}], "in_r²SCAN": {"bader_charge_without_and_with_the_hole_e": [-1.36, -0.82], "species'_gain_of_bader_electrons_with_the_hole": 0.2, "correction_for_the_hole's_images_already_included_eV": 2.66}}, {"line": "C 1s", "atom": "C3", "which_is": "C in Si(OEt)4, bonded to 2 H, O and C", "atoms_like_it_with_itself": 4, "bond_lengths_ang": {"H": [1.09, 1.1], "O": [1.44], "C": [1.51]}, "height_over_the_clean_face's_outermost_heavy_atom_ang": 3.3, "binding_energy_eV": {"r²SCAN": 291.78, "HSE06": 291.79, "PBEsol": 291.67}, "shifts": [{"from": "free Si(OEt)4's C bonded to 2 H, O and C", "eV": {"r²SCAN": -0.22, "HSE06": -0.25, "PBEsol": -0.32}, "initial-state_part_in_r²SCAN_eV": 1.13, "final-state_part_in_r²SCAN_eV": -1.35}], "in_r²SCAN": {"bader_charge_without_and_with_the_hole_e": [0.48, -0.57], "species'_gain_of_bader_electrons_with_the_hole": 0.13, "range_of_the_like_atoms'_initial-state_shifts_from_this_one_eV": [-0.01, 0.28], "correction_for_the_hole's_images_already_included_eV": 3.03}}, {"line": "O 1s", "atom": "O4", "which_is": "O in Si(OEt)4, bonded to C and Si", "atoms_like_it_with_itself": 3, "bond_lengths_ang": {"C": [1.44], "Si": [1.61]}, "height_over_the_clean_face's_outermost_heavy_atom_ang": 3.4, "binding_energy_eV": {"r²SCAN": 537.64, "HSE06": 537.6, "PBEsol": 537.66}, "shifts": [{"from": "free Si(OEt)4's O bonded to C and Si", "eV": {"r²SCAN": 0.08, "HSE06": 0.06, "PBEsol": 0.0}, "initial-state_part_in_r²SCAN_eV": 1.33, "final-state_part_in_r²SCAN_eV": -1.25}], "in_r²SCAN": {"bader_charge_without_and_with_the_hole_e": [-1.39, -0.78], "species'_gain_of_bader_electrons_with_the_hole": 0.12, "range_of_the_like_atoms'_initial-state_shifts_from_this_one_eV": [-0.01, 0.09], "correction_for_the_hole's_images_already_included_eV": 2.99}}, {"line": "C 1s", "atom": "C5", "which_is": "C in Si(OEt)4, bonded to 3 H and C", "atoms_like_it_with_itself": 4, "bond_lengths_ang": {"H": [1.09, 1.09, 1.09], "C": [1.51]}, "height_over_the_clean_face's_outermost_heavy_atom_ang": 2.3, "binding_energy_eV": {"r²SCAN": 289.93, "HSE06": 289.93, "PBEsol": 289.86}, "shifts": [{"from": "free Si(OEt)4's C bonded to 3 H and C", "eV": {"r²SCAN": -0.5, "HSE06": -0.51, "PBEsol": -0.59}, "initial-state_part_in_r²SCAN_eV": 1.03, "final-state_part_in_r²SCAN_eV": -1.53}], "in_r²SCAN": {"bader_charge_without_and_with_the_hole_e": [-0.03, -1.14], "species'_gain_of_bader_electrons_with_the_hole": 0.1, "range_of_the_like_atoms'_initial-state_shifts_from_this_one_eV": [-0.06, 0.12], "correction_for_the_hole's_images_already_included_eV": 2.85}}, {"line": "Ge 3d5/2", "atom": "Ge6", "which_is": "surface Ge bonded to 3 Ge, and to O of the species", "atoms_like_it_with_itself": 1, "bond_lengths_ang": {"Ge": [2.47, 2.47, 2.57], "species O": [2.11]}, "height_over_the_clean_face's_outermost_heavy_atom_ang": -0.6, "binding_energy_eV": {"r²SCAN": 34.32, "HSE06": 34.4, "PBEsol": 34.27}, "shifts": [{"from": "the substrate's own line", "eV": {"r²SCAN": 0.52, "HSE06": 0.58, "PBEsol": 0.45}, "initial-state_part_in_r²SCAN_eV": 0.4, "final-state_part_in_r²SCAN_eV": 0.12}], "in_r²SCAN": {"bader_charge_without_and_with_the_hole_e": [0.31, 0.11], "correction_for_the_hole's_images_already_included_eV": 2.34}}], "agreement_of_the_functionals": {"shifts_whose_sign_they_agree_on": 5, "shifts_whose_sign_they_disagree_on": 0, "other_shifts_within_0.1_eV_of_zero_in_one_or_more": 1, "their_mean_span": "0.10 eV, or 31% of the shifts' mean size"}, "clean_face's_top_atoms'_binding_energies_in_r²SCAN_eV": ["Ge bonded to 3 Ge, 0.0 Å deep: 33.29", "Ge bonded to 4 Ge, 1.6 Å deep: 33.65", "Ge bonded to 3 Ge, 0.8 Å deep: 33.86"], "structure": {"about": "In Å, with z along the outward normal. The atoms with lines are numbered, and the rest of the species and the slab's nearest atoms follow.", "cell_ang": [[11.313, 0.0, 0.0], [0.0, 11.313, 0.0], [0.0, 0.0, 25.0]], "atoms": ["Si1 0.00 0.00 0.00", "O2 -0.94 -0.10 -1.39", "C3 -0.91 -2.49 0.64", "O4 -0.35 1.38 0.76", "C5 -0.43 3.54 -0.38", "Ge6 -0.24 -0.80 -3.26", "C 3.34 0.43 0.94", "C 2.67 -0.60 0.06", "O 1.50 -0.06 -0.58", "H 2.68 0.74 1.76", "H 3.61 1.32 0.36", "H 4.25 0.01 1.38", "H 2.39 -1.49 0.63", "H 3.34 -0.91 -0.75", "C -3.23 -0.09 -0.46", "C -2.26 0.56 -1.42", "H -4.19 0.41 -0.57", "H -3.36 -1.15 -0.70", "H -2.90 0.01 0.57", "H -2.60 0.48 -2.45", "H -2.10 1.61 -1.18", "C 0.05 -3.59 1.05", "O -0.38 -1.20 1.00", "H 0.98 -3.52 0.48", "H 0.28 -3.52 2.11", "H -0.40 -4.56 0.86", "H -1.11 -2.54 -0.44", "H -1.87 -2.60 1.15", "C 0.30 2.65 0.61", "H -1.46 3.69 -0.07", "H 0.07 4.51 -0.43", "H -0.41 3.11 -1.38", "H 1.33 2.49 0.27", "H 0.32 3.10 1.60", "Ge -2.30 -1.73 -4.26", "Ge 0.68 1.27 -4.25", "Ge 1.48 -2.60 -2.62", "Ge -3.28 -3.43 -2.67", "Ge -4.24 3.16 -2.66", "Ge -8.93 2.26 -2.67", "Ge -7.27 0.54 -3.47", "Ge -5.13 1.41 -4.25", "Ge -3.72 -0.16 -5.57", "Ge 1.93 -0.13 -5.83", "Ge -0.90 -2.97 -5.85", "Ge -8.15 -1.61 -4.23"]}, "run_times": ["the ground state of a slab in VASP, in PBEsol and then r²SCAN, with its answer to a field (105 atoms): 1,336 s on 16 vCPUs (Intel Xeon).", "the ground state of a slab in VASP, in PBEsol and then r²SCAN and then HSE06 (105 atoms): 2,991 s on 16 vCPUs (AMD EPYC).", "a core hole of a slab in VASP, in PBEsol and then r²SCAN, 6 runs (105 atoms): 567 to 1,047 s each on 16 vCPUs (AMD EPYC, Intel Xeon).", "a core hole of a slab in VASP, in PBEsol and then r²SCAN and then HSE06, 6 runs (105 atoms): 1,591 to 2,543 s each on 16 vCPUs (AMD EPYC, Intel Xeon)."]}